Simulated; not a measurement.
{"formula": "Zr2Pt9Au", "space_group": "P4/mmm", "property": "optical response and colour of a metal", "method": {"name": "r²SCAN", "program": "dft", "known_error": "In our tests on 21 metals, its reflectance near 633 nm missed the measured one by 4 percentage points in the median, but by 19 to 28 in copper, TiN and AuAl₂, and in an earlier test by 38 in VN."}, "notes": ["The spectrum is that of independent particles, without local fields or spin–orbit coupling. The free electrons' damping isn't calculated, but taken as 0.1 eV. The transitions between bands are smeared by 0.1 eV, and their lifetimes, which would smooth peaks and dips, are left out.", "A reflectance is a flat surface's at normal incidence, and the colour is that of its mirror reflection in daylight. They and ε are means over polarisations. The film is free-standing and has that mean ε, and the sunlight is AM1.5G. The sphere is far smaller than the wavelength, and a value for a range is a mean over photon energy.", "The lowest plasmon is taken as the first energy at which ε₁ rises through zero with an ε₂ under 2, or under 5 if that zero is sharp."], "structure": {"cell": {"a": 3.998, "c": 12.113}, "sites": [["Zr", "2g", 0, 0, 0.329], ["Pt", "1c", 0.5, 0.5, 0], ["Pt", "2e", 0, 0.5, 0.5], ["Pt", "2h", 0.5, 0.5, 0.3353], ["Pt", "4i", 0, 0.5, 0.1707], ["Au", "1a", 0, 0, 0]], "relaxed_in": "r²SCAN", "starting_structure": "a calculated one from the Alexandria database"}, "values": {"unscreened_plasma_energy_of_free_electrons_eV": 4.33, "least_unscreened_plasma_energy_over_polarisations_eV": 3.42, "polarisation_of_plasmon_and_onset": "across c", "lowest_plasmon_eV": null, "interband_onset_eV": null, "reflectance_percent": {"450 nm": 57, "550 nm": 65, "633 nm": 62, "650 nm": 62}, "permittivity_at_633_nm": {"ε1": 5.2, "ε2": 39}, "interband_ε2": {"0.5 eV": 53, "0.75 eV": 34, "1 eV": 29, "1.25 eV": 23, "1.5 eV": 31, "2 eV": 38, "3 eV": 17, "5 eV": 9.0}, "colour_CIELAB": {"L*": 84, "a*": -5, "b*": 5, "C*": 7}, "sunlight_absorbed_by_an_opaque_piece_percent": 39, "daylight_through_a_10_nm_film_percent": 11, "width_of_hyperbolic_range_eV": 0.0, "absorption_of_a_small_sphere_in_water_um2_per_um3": {"400 to 700 nm": 11, "700 to 1350 nm": 3.8}, "mean_interband_ε2_from_800_to_2500_nm": 31}, "ground_state": {"method": "r²SCAN", "program": "dft", "energy_above_hull_meV_per_atom": 11, "magnetic_order": "none"}, "notes_on_the_results": {"notes": ["The free electrons' plasma energy is 4.33 eV (4.7 across c and 3.4 along c). The plasmon is given for light polarised across c, where the crystal conducts best. That polarisation's ε₁ first rises through zero at 1.08 eV, but with an ε₂ of 23 that is too damped to count as a plasmon. That polarisation has no plasmon up to 24 eV.", "Up to 8 eV, the mean ε₂ of the transitions between bands has a local peak of 40 at 1.9 eV. For light polarised across c, the ε₂ of the transitions between bands is already over 1 at 0.3 eV, the lowest energy that is looked at, so no onset is given.", "At 633 nm, depending on the polarisation, it reflects 61% across c and 64% along c, a contrast of 3 points.", "The absorption of a small sphere of it in water has no strong, clear peak between 0.5 and 5 eV, but rises to 57 μm² per μm³ by 5 eV. The sphere's plasmon needs ε₁ near −3.5 and a small ε₂.", "From 0.58 eV to 1.08 eV, ε₁ is negative for one polarisation and positive for another, and that is the widest of several such stretches. But to count as hyperbolic it has to be larger in size than ε₂ in both, and no such range is 0.05 eV wide. Within that stretch it comes nearest at 0.84 eV, where ε is −20 + 30i across c and 18 + 41i along c."]}, "run_times": {"this_property": ["r²SCAN single point with independent-particle optics (12 atoms, 324 k-points, 162-point k-mesh for the optics, 218 bands, k·p interpolation between the k-points): 4.2 min on 4 vCPUs (Intel Xeon)."]}}